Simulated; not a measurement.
{"formula": "SnMoO4", "space_group": "I4_1md", "property": "dielectric response", "method": {"name": "r²SCAN+U (U = 2.7 eV on Mo) finite displacements for the vibrations and the Born charges, by forces and Berry phases, and HSE06 perturbation theory for the electronic permittivity, at 0 K, in its magnetic order", "program": "dft", "known_error": "In our tests of this method on magnetic insulators in which HSE06 gave a value, most of them with a U, the electronic permittivity was typically 5% from the measured one (12 crystals, whose mean errors reached 10%), and the static one typically 7% (15, many measured at room temperature, whose mean errors reached 21%), but no tested crystal had a moment on a 4d or 5d metal."}, "notes": ["Perturbation theory here doesn't take r²SCAN with spin, so the electronic permittivity is HSE06's, on the same structure.", "HSE06, or a U, can also open a gap in a crystal that is really a metal, and an insulator's response then doesn't apply to it.", "The indices and the reflectance, at normal incidence, hold well below the gap and above the vibrations, and the polarisability is by Clausius and Mossotti's relation. A single permittivity is a mean over directions, and the single index and the reflectance follow from the mean electronic permittivity. The principal indices are listed lowest first, and the birefringence is their spread.", "Tensors have x along a and y in the plane of a and b, and a Born tensor is that of the atom at its site's listed position, with a row for each direction of the field. An element's sites are numbered in the structure's order.", "The listed frequencies are harmonic, at Γ and transverse, with each degenerate set given once. Stability away from Γ wasn't calculated.", "The static permittivity is for a cell that keeps its shape, so it leaves out any part from a piezoelectric strain.", "The remaining notes are on the crystal's structure and ground state.", "Without a U, r²SCAN can turn an insulating oxide or halide with moments into a metal.", "r²SCAN can give a metal moments that are too large, or that the real one lacks, and can choose the wrong order."], "caution": "Some of these results are doubtful; see the notes after them.", "values": {"static_permittivity": 17.5, "electronic_permittivity": 6.3, "ionic_permittivity": 11.2, "refractive_index": 2.51, "principal_refractive_indices": [2.403, 2.563, 2.563], "birefringence": 0.16, "reflectance_below_the_gap": 0.185, "electronic_polarisability_Å3_per_formula_unit": 10.8, "static_permittivity_tensor": [[20.2, 0, 0], [0, 20.2, 0], [0, 0, 12.1]], "electronic_permittivity_tensor": [[6.57, 0, 0], [0, 6.57, 0], [0, 0, 5.77]], "born_charges_e": [{"site": "Sn", "mean": 4.48, "tensor": [[4.29, 0, 0], [0, 4.24, 0], [0, 0, 4.92]]}, {"site": "Mo", "mean": 5.24, "tensor": [[7.6, 0, 0], [0, 3.64, 0], [0, 0, 4.48]]}, {"site": "O1", "mean": -2.18, "tensor": [[-1.4, 0, 0], [0, -2.56, 0.1], [0, 0.52, -2.58]]}, {"site": "O2", "mean": -2.69, "tensor": [[-1.29, 0, 0], [0, -4.64, -0.48], [0, -0.31, -2.13]]}], "infrared_active_frequencies_cm-1": [130, 197, 248, 287, 303, 318, 404, 461, 485, 517, 517, 618, 620, 706], "permittivity_that_each_adds": [0.96, 0.3, 1.47, 1.21, 2.56, 0.23, 0.29, 1.83, 1.46, 0.05, 0.02, 0.0, 0.82, 0.0], "other_optical_frequencies_cm-1": [138, 168, 273, 279, 322, 383, 493, 530, 699, 751], "highest_polar_longitudinal_frequency_cm-1": 731}, "measured": ["Measured on SnMoO4 (P213): highest zone-centre phonon 911 cm⁻¹ (nanostructure, Raman)."], "structure": {"cell": {"a": 6.639, "c": 6.411}, "sites": [["Sn", "4a", 0, 0, 0], ["Mo", "4a", 0, 0, 0.5002], ["O", "8b", 0, 0.1931, 0.2509], ["O", "8b", 0, 0.1977, 0.7454]], "relaxed_in": "r²SCAN", "starting_structure": "a calculated one, made by putting other elements into a structure from the Materials Project or the Crystallography Open Database and relaxing it with the learned potential PET-OMat"}, "ground_state": {"method": "r²SCAN", "program": "dft", "energy_above_hull_meV_per_atom": 72, "magnetic_order": "ferromagnetic"}, "notes_on_the_results": {"notes": ["In r²SCAN the gap is under 0.3 eV, so the crystal was relaxed again in r²SCAN+U, with a U of 2.7 eV on Mo. These results are for that crystal, and the structure that is given is the one from which it began. The new cell is 0.6% larger, and its gap on the k-mesh is 0.48 eV.", "Of the 11.2 that the ions add to the mean permittivity, 2.56 comes from the vibration at 303 cm⁻¹ (kinetic energy 40% Mo, 38% Sn and 22% O), 1.83 from that at 461 cm⁻¹ (72% O and 26% Mo) and 1.47 from that at 248 cm⁻¹ (78% O and 20% Sn). The lowest vibration that adds 0.1 or more is at 130 cm⁻¹ (44% Sn, 32% Mo and 24% O), and adds 0.96. The polar vibrations' mean frequency, weighted by what each adds and taken over inverse squares, is 271 cm⁻¹.", "The lowest optical vibration's kinetic energy is 44% Sn, 32% Mo and 24% O, and the highest one's 100% O.", "The crystal has no gap in r²SCAN, and a separate run found one of 0.51 eV in HSE06. That gap is without spin–orbit coupling, which could narrow or close it.", "Where the gap without exact exchange is narrow or closed, as it is here, HSE06's electronic permittivity can be far off.", "For comparison, the crystal was relaxed again and calculated wholly in PBEsol, with a U of 4.38 eV on Mo. Against the new cell's, its volume there is the same. That gives a mean electronic permittivity of 6.74 and a static one of 17.3, with the lowest vibration at 126 cm⁻¹. That relaxation, and any run in PBEsol with phonons or Berry phases, count in this record's times, but not in its values."]}, "run_times": {"this_property": ["r²SCAN+U single point, 10 runs (12 atoms, spin-polarised): from 7 s (32 k-points, light settings) to 16 s (256 k-points) on 4 vCPUs (AMD EPYC), summing to 1.8 min.", "r²SCAN+U search for the lowest filling of the orbitals, 2 runs (12 atoms, 3×3×3 k-mesh, spin-polarised, light settings): 6 to 26 s each on 4 vCPUs (AMD EPYC).", "r²SCAN+U relaxation (12 atoms, 5×5×5 k-mesh, spin-polarised, 6 steps): 16 s on 16 vCPUs (AMD EPYC).", "r²SCAN+U single point with band energies (12 atoms, 256 k-points, bands at 84 k-points, spin-polarised): 13 s on 16 vCPUs (AMD EPYC).", "r²SCAN+U single point with band energies, 3 runs (12 atoms, 256 k-points, spin-polarised): from 20 s (bands at 4 k-points) to 24 s (bands at 10 k-points) on 4 vCPUs (AMD EPYC), summing to 65 s.", "r²SCAN+U finite-difference Γ-point phonons with their ground state (12 atoms, 192 k-points, spin-polarised): 4.5 min on 16 vCPUs (AMD EPYC).", "r²SCAN+U single point with Berry-phase polarisation (12 atoms, 7×7×7 k-mesh, spin-polarised): 89 s on 4 vCPUs (AMD EPYC).", "r²SCAN+U single point with Berry-phase polarisation, 14 runs (12 atoms, 7×7×7 k-mesh, spin-polarised): 31 s to 2.7 min each on 16 vCPUs (AMD EPYC), summing to 16 min.", "HSE06 single point (12 atoms, 4×4×4 k-mesh, spin-polarised): 67 s on 16 vCPUs (AMD EPYC).", "HSE06 DFPT permittivity and Born charges with their ground state (12 atoms, 4×4×4 k-mesh, 4×4×4 k-mesh for the field's response in a reduced basis, 3×3×3 k-mesh for the exact exchange in that response, spin-polarised): 15 min on 32 vCPUs (AMD EPYC).", "PBEsol+U single point, 5 runs (12 atoms, spin-polarised): from 6 s (32 k-points, light settings) to 18 s (256 k-points) on 4 vCPUs (AMD EPYC), summing to 50 s.", "PBEsol+U search for the lowest filling of the orbitals, 2 runs (12 atoms, 3×3×3 k-mesh, spin-polarised, light settings): 5 to 22 s each on 4 vCPUs (AMD EPYC).", "PBEsol+U relaxation (12 atoms, 5×5×5 k-mesh, spin-polarised, 5 steps): 17 s on 4 vCPUs (AMD EPYC).", "PBEsol+U single point with band energies, 5 runs (12 atoms, 256 k-points, spin-polarised): from 14 s (bands at 7 k-points) to 32 s (bands at 84 k-points) on 4 vCPUs (AMD EPYC), summing to 1.8 min.", "PBEsol+U DFPT Γ-point phonons, permittivity and Born charges with their ground state (12 atoms, 192 k-points, 384-point k-mesh for the field's response in a reduced basis, spin-polarised): 5.0 min on 16 vCPUs (AMD EPYC).", "Together these used 16 vCPU-hours."]}}